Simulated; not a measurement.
{"formula": "TiAu8Zn2", "space_group": "C2/m", "property": "relaxed structure and formation energy", "method": {"name": "r²SCAN", "program": "our DFT code", "known_error": "On alloys and other crystals with few anions or none in our tests, it missed measured formation enthalpies by 0.05 eV per atom and volumes by 1.5% on average. Its competing phases and elements may have used any of our builds. Put on one zero, their energies agreed within 0.13 meV per atom in nine of ten, but about one magnetic run in fifty ended in another state."}, "notes": ["A learned potential took the relaxation's first steps, and DFT finished it. No distortion of lower symmetry was looked for, except any that an order of spins or orbitals brings, so the crystal may be unstable against one.", "The values with spin–orbit coupling rest on a further run, with no atom moved and the spins started along c. All the others leave it out. In our tests on six compounds, our DFT code and VASP differed by 0.01 eV per atom on average in the coupling's effect on the formation energy.", "The hull is built from a list of measured and predicted phases of these elements, in the same method. Most of those were relaxed by a learned potential and then loosely by DFT, which in a few left the potential's cell as it was.", "In our tests the cohesive energies of 22 transition metals missed by 0.4 eV per atom on average, and a compound carries its elements' errors in proportion.", "The states at the Fermi level are averaged over about 0.1 eV.", "A label such as Au1 counts that element's sites, in the structure's order.", "The formation energy is relative to ω-Ti (lower in r²SCAN than its usual form), fcc Au and hcp Zn.", "Our list of phases has no other structure of this formula, so none was compared."], "caution": "Some of these results are doubtful; see the notes after them.", "values": {"formation_energy_eV_per_atom": -0.211, "energy_above_hull_meV_per_atom": 31, "cohesive_energy_eV_per_atom": 3.39, "band_gap_eV": 0.0, "states_at_fermi_level_per_eV_per_atom": 0.39, "unenhanced_sommerfeld_coefficient_mJ_per_K2_per_mol_of_atoms": 0.91, "density_g_per_cm3": 15.86, "volume_Å3_per_atom": 16.69, "magnetic_order": "antiferromagnetic", "kind_of_order_is_decided_in_this_method": false, "net_moment_μB_per_formula_unit": 0.0, "formation_energy_with_spin_orbit_eV_per_atom": -0.228, "band_gap_with_spin_orbit_eV": 0.0, "states_at_fermi_level_with_spin_orbit_per_eV_per_atom": 0.4, "dimensions_of_bonding": 3, "is_polar": false, "nearest_neighbours_Å": {"Au–Zn": 2.7, "Au–Au": 2.81, "Ti–Au": 2.82}, "neighbours": {"Ti": "12 Au (2 at 2.82, 8 at 2.86 and 2 at 2.96 Å) [cuboctahedron]", "Au1": "3 Zn (2 at 2.70 and 1 at 2.80 Å), 8 Au at 2.81 to 3.29 Å and 1 Ti at 2.96 Å", "Au2": "8 Au at 2.81 to 2.90 Å, 3 Zn (2 at 2.81 and 1 at 2.83 Å) and 1 Ti at 2.82 Å [cuboctahedron]", "Au3": "3 Zn (2 at 2.78 and 1 at 2.97 Å), 7 Au at 2.81 to 2.97 Å and 2 Ti at 2.86 Å [cuboctahedron]", "Au4": "9 Au at 2.81 to 3.04 Å, 1 Zn at 2.83 Å and 2 Ti at 2.86 Å [cuboctahedron]", "Zn": "10 Au at 2.70 to 2.97 Å and 2 Zn at 3.14 Å [cuboctahedron]"}, "shortest_distances_of_other_pairs_Å": {"Ti–Zn": 3.98, "Ti–Ti": 3.99}, "lowest_mixture_of_other_formulas": [{"formula": "Au3Zn", "space_group": "Cmce", "share_of_atoms": 0.727, "formation_energy_eV_per_atom": -0.149, "structure_is_from": "the Materials Project"}, {"formula": "TiAu2", "space_group": "Cmcm", "share_of_atoms": 0.273, "formation_energy_eV_per_atom": -0.489, "structure_is_from": "our own calculations"}], "energy_above_that_mixture_meV_per_atom": 31}, "structure": {"cell": {"a": 14.489, "b": 3.986, "c": 6.667, "beta": 107.5}, "sites": [["Ti", "2a", 0, 0, 0], ["Au", "4i", 0.1056, 0, 0.4549], ["Au", "4i", 0.1773, 0, 0.9078], ["Au", "4i", 0.3593, 0, 0.8101], ["Au", "4i", 0.4595, 0, 0.2702], ["Zn", "4i", 0.2773, 0, 0.3444]], "relaxed_in": "r²SCAN", "before_relaxation": {"source": "a calculated one from the Alexandria database", "space_group": "C2/m", "cell": {"a": 14.537, "b": 4.085, "c": 6.663, "beta": 107.18}, "sites": [["Ti", "2a", 0, 0, 0], ["Au", "4i", 0.1026, 0, 0.4542], ["Au", "4i", 0.1779, 0, 0.9107], ["Au", "4i", 0.3598, 0, 0.8084], ["Au", "4i", 0.4577, 0, 0.2674], ["Zn", "4i", 0.2769, 0, 0.3489]]}}, "notes_on_the_results": {"notes": ["The magnetic order is undecided, since the lowest states are too close to rank with confidence. DFT often gives a metal weak moments that the real one lacks, so this one's may not be real.", "Spin–orbit coupling takes its largest spin moment from 0.48 to 0.30 μB."]}, "run_times": {"relaxation_and_ground_state": ["The learned potential PET-MAD, first guess at the structure, which DFT may not use (11 atoms): 12 s on 4 vCPUs (Intel Xeon).", "Our DFT code, r²SCAN single point, 2 runs (11 atoms): 12 s (200 k-points, light settings) and 17 s (60 k-points, spin-polarised) on 4 vCPUs (AMD EPYC).", "Our DFT code, r²SCAN single point, 13 runs (spin-polarised): from 11 s (11 atoms, 192 k-points, light settings) to 2.5 min (22 atoms, 288 k-points) on 16 vCPUs (AMD EPYC), summing to 9.4 min.", "Our DFT code, r²SCAN relaxation, 6 runs: from 29 s (11 atoms, 225 k-points, spin-polarised, 5 steps) to 3.0 min (22 atoms, 288 k-points, spin-polarised, 4 steps) on 16 vCPUs (AMD EPYC), summing to 7.0 min.", "Our DFT code, r²SCAN single point, 2 runs (22 atoms, 100 k-points, spin-polarised, light settings): 91 s to 1.7 min each on 16 vCPUs (AMD EPYC).", "Our DFT code, r²SCAN single point with band energies (22 atoms, 288 k-points, bands at 314 k-points, spin-polarised): 3.8 min on 16 vCPUs (AMD EPYC).", "Our DFT code, r²SCAN single point with density of states (22 atoms, 60 k-points, 480-point k-mesh for the density of states, spin-polarised): 1.8 min on 16 vCPUs (AMD EPYC).", "Our DFT code, r²SCAN+SOC single point with density of states (22 atoms, 60 k-points, 480-point k-mesh for the density of states): 6.8 min on 16 vCPUs (AMD EPYC).", "Together these used 8.6 vCPU-hours."]}}